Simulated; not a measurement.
{"formula": "CaSn(AsO4)2", "space_group": "C2/m", "property": "Seebeck coefficient against doping and temperature", "of": {"carriers": "electrons"}, "method": {"name": "Boltzmann equation at a constant relaxation time, on r²SCAN's bands with spin–orbit coupling", "program": "The DFT code and BoltzTraP2 26.3.1", "known_error": "In our only tests with gaps over 1 eV in r²SCAN, on three oxides and TiCoSb, whose gaps reach 2.2 eV, it fell short of all 14 measured coefficients, typically by a third."}, "notes": ["BoltzTraP2 interpolated the bands from 255 k-points that symmetry leaves distinct, and misses further points near the edges by about 1 meV.", "Each mass is that of one parabolic band with as many electrons and the same conductivity or Seebeck coefficient.", "The values without an axis are for grains of all orientations side by side. In so low a symmetry the axes are the conductivity's principal ones, which are found anew at each doping and temperature.", "While one sign of carrier conducts, the coefficient depends on how the relaxation time changes with energy, and not on its length. The second set of values has scattering in proportion to the density of states, which in doped crystals missed measurements by more, nearly always falling short, and sometimes had the wrong sign.", "The highest power factor is sought among the dopings of 10¹⁷ to 10²¹ per cm³ that give the coefficient the carriers' own sign, and leave the Fermi level within 0.5 eV of the gap.", "Doping only moves the Fermi level in the static crystal's bands, which is crude at 10²¹ per cm³. Phonon drag and polarons are left out, and whether the crystal can be so doped or so heated isn't calculated.", "The remaining notes are on the crystal's structure and ground state.", "The gap in r²SCAN is typically 20 to 30% too narrow, by our tests."], "caution": "Some of these results are doubtful; see the notes after them.", "structure": {"cell": {"a": 8.125, "b": 5.541, "c": 7.226, "beta": 91.38}, "sites": [["Ca", "2a", 0, 0, 0], ["Sn", "2c", 0, 0, 0.5], ["As", "4i", 0.3638, 0, 0.7288], ["O", "4i", 0.2466, 0, 0.5331], ["O", "4i", 0.2788, 0, 0.9328], ["O", "8j", 0.0157, 0.2465, 0.2842]], "relaxed_in": "r²SCAN", "starting_structure": "a calculated one, made by putting other elements into a structure from the Materials Project or the Crystallography Open Database and relaxing it with the learned potential PET-OMat"}, "values": {"net_doping_per_cm3": [1e+18, 1e+19, 1e+20, 1e+21], "seebeck_coefficient_microvolt_per_K": {"300 K": [-395, -206, -65, null], "600 K": [-487, -292, -120, null], "900 K": [-541, -345, -163, null]}, "seebeck_coefficient_with_scattering_by_density_of_states_microvolt_per_K": {"300 K": [-344, -161, -39, null], "600 K": [-434, -241, -79, null], "900 K": [-486, -290, -112, null]}, "seebeck_coefficient_by_axis_microvolt_per_K": {"best conducting": {"300 K": [-396, -206, -67, null], "600 K": [-489, -294, -123, null], "900 K": [-546, -349, -168, null]}, "second": {"300 K": [-395, -206, -65, null], "600 K": [-487, -291, -120, null], "900 K": [-542, -345, -163, null]}, "third": {"300 K": [-394, -204, -63, null], "600 K": [-483, -288, -115, null], "900 K": [-534, -337, -152, null]}}, "conductivity_over_relaxation_time_1e18_per_ohm_m_s": {"300 K": [0.06, 0.59, 5.5, null], "600 K": [0.057, 0.57, 5.4, null], "900 K": [0.054, 0.54, 5.2, null]}, "conductivity_over_relaxation_time_by_axis_1e18_per_ohm_m_s": {"best conducting": {"300 K": [0.077, 0.77, 7.3, null], "600 K": [0.075, 0.74, 7.1, null], "900 K": [0.072, 0.72, 6.9, null]}, "second": {"300 K": [0.056, 0.56, 5.2, null], "600 K": [0.054, 0.53, 5.0, null], "900 K": [0.051, 0.51, 4.8, null]}, "third": {"300 K": [0.046, 0.46, 4.2, null], "600 K": [0.043, 0.43, 4.0, null], "900 K": [0.04, 0.4, 3.7, null]}}, "fermi_level_above_the_conduction_band_bottom_eV": {"300 K": [-0.05, 0.02, 0.16, null], "600 K": [-0.16, -0.04, 0.14, null], "900 K": [-0.29, -0.11, 0.12, null]}, "conductivity_mass_in_electron_masses": {"300 K": [0.47, 0.47, 0.51, null], "600 K": [0.49, 0.49, 0.52, null], "900 K": [0.52, 0.52, 0.55, null]}, "seebeck_mass_in_electron_masses": {"300 K": [0.47, 0.47, 0.48, null], "600 K": [0.47, 0.48, 0.49, null], "900 K": [0.48, 0.48, 0.49, null]}, "highest_power_factor_over_relaxation_time_1e10_W_per_m_K2_s": {"300 K": 2.9, "600 K": 7.8, "900 K": 14}, "doping_at_that_power_factor_per_cm3": {"300 K": 3e+19, "600 K": 8e+19, "900 K": 1e+20}, "seebeck_coefficient_at_that_power_factor_microvolt_per_K": {"300 K": -129, "600 K": -134, "900 K": -139}, "gap_of_these_bands_eV": 3.18}, "ground_state": {"method": "r²SCAN", "program": "dft", "energy_above_hull_meV_per_atom": 36, "magnetic_order": "none"}, "notes_on_the_results": {"notes": ["The bands have a gap of 3.18 eV, against a gap of 3.18 eV without spin–orbit coupling.", "Within 0.3 eV of their bottom, the conduction bands have minima at Γ (one valley).", "A null Seebeck coefficient at one doping is where the Fermi level would lie over 0.5 eV beyond the gap, which wasn't calculated."]}, "run_times": {"this_property": ["r²SCAN+SOC single point with band energies, 3 runs (12 atoms, 64 k-points): from 12 s (bands at 46 k-points) to 47 s (bands at 173 k-points) on 16 vCPUs (Intel Xeon), summing to 80 s.", "BoltzTraP2, band interpolation and Boltzmann transport (12 atoms, 7 bands, 255 irreducible k-points): 6 s on 4 vCPUs (AMD EPYC).", "BoltzTraP2, band interpolation and search for valleys (12 atoms, 7 bands, 255 irreducible k-points): 3 s on 4 vCPUs (AMD EPYC).", "Together these used 22 vCPU-minutes."]}}